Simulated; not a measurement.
{"formula": "Al4GeO8", "space_group": "C2/m", "property": "point defect", "of": {"defect": "O vacancy", "site": ["O", "4i", 0.3557, 0, 0.5403]}, "method": {"name": "HSE06 supercell at one k-point, with the atoms held where r²SCAN left them after a search in PBEsol, and corrected for its size", "program": "VASP 6.6.1, with our DFT code for the band gap and the permittivities, and pydefect 0.10.1 for the correction", "known_error": "Seven anion vacancies' levels were 0.5 eV from measured ones on average."}, "notes": ["Only the nearest neighbours are listed, so longer bonds may be left out.", "The remaining notes are on the crystal's structure and ground state.", "The gap in r²SCAN is typically 20 to 30% too narrow, by our tests."], "caution": "Some of these results are doubtful; see the notes after them.", "values": {"host_band_gap_eV": 5.95, "stable_charges": [2, 0], "further_charges_may_be_stable": true, "transition_levels": [{"charges": "+2/0", "above_valence_band_eV": 3.86, "below_conduction_band_eV": 2.09}]}, "structure": {"cell": {"a": 11.731, "b": 2.911, "c": 9.144, "beta": 124.61}, "sites": [["Al", "4i", 0.2396, 0, 0.6357], ["Al", "4i", 0.4622, 0, 0.2856], ["Ge", "2a", 0, 0, 0], ["O", "4i", 0.1072, 0, 0.69], ["O", "4i", 0.1651, 0, 0.2205], ["O", "4i", 0.3557, 0, 0.5403], ["O", "4i", 0.4386, 0, 0.0773]], "relaxed_in": "r²SCAN", "starting_structure": "a calculated one, made by putting other elements into a structure from the Materials Project or the Crystallography Open Database and relaxing it with the learned potential PET-OMat"}, "ground_state": {"method": "r²SCAN", "program": "our DFT code", "energy_above_hull_meV_per_atom": 16, "magnetic_order": "none"}, "notes_on_the_results": {"notes": ["Charges from +2 to 0 were calculated, in a supercell of 104 atoms whose images lie 10.8 Å apart. There, at one mean-value k-point, away from Γ, VASP relaxed ten defect structures with PBEsol, and then, with r²SCAN, the best at each charge that the defect held. A relaxation stops, often at its first step in the second functional, once it is predicted to gain under 4 meV more in the first or 8 meV in the second, and that gain is counted. One that runs out of steps may have up to 50 meV left. The size correction (after Kumagai and Oba) uses a static permittivity of 7.5 to 9.0 by axis. Of three sites it is on the one that is lowest at a charge of +2, by 0.35 and 0.59 eV in PBEsol. Its other charges were started only there, and on another site its levels may differ. Of the four sites that O has, only three were calculated.", "VASP then ran HSE06 on three of the defect's structures and on the perfect cell, with the atoms held. Those are the states that were stable in r²SCAN or might become so, and the hybrid hasn't tested any other charge. The valence-band top is the perfect cell's highest level, moved by r²SCAN's step from its k-point to the true top, and the gap of 5.9 eV is HSE06's by our DFT code.", "As the Fermi level rises through the gap, the defect's charge seems to go from +2 to 0. (+2/0) lies 3.86 eV above the valence-band top and 2.09 eV below the conduction-band bottom. It takes more than one electron at once (negative U), and there the charge +1 lies 0.30 eV higher. No negative state was found to be stable in the gap.", "Counting from the valence-band top, the study from r²SCAN's energies, in the same gap, has (+2/0) at 3.92 eV.", "At a charge of +2, one Al atom nearby moves 1.2 Å away from the site, and then has 4 O at 1.75 to 1.91 Å. At a charge of 0, its 4 nearest Al (at first 1.80 to 1.99 Å away) move by up to 0.3 Å inwards.", "No run was made at a negative charge, since the search stops where PBEsol shows no level of the defect's own for more electrons, so such a state isn't ruled out.", "The study in r²SCAN has these doubts, which the hybrid hasn't tested. A separate search, for the crystal's neutral vacancies, which our DFT code relaxed from a learned potential's guesses, found this defect lower, with a formation energy at the valence-band top of 3.06 eV at a charge of 0, though perhaps on another site. So a stable charge or a level may be missing or wrong here.", "HSE06 often makes so wide a gap too narrow, by a few tenths of an eV or, in the widest, by over 2 eV, so levels may lie further from one edge or both than is given, and one just inside the true gap may be missed."]}, "run_times": {"this_property": ["Our DFT code, r²SCAN single point (13 atoms, 80 k-points): 5 s on 4 vCPUs (Intel Xeon).", "Our DFT code, HSE06 single point with band energies (13 atoms, 48 k-points, bands at 1 k-point): 23 s on 16 vCPUs (Intel Xeon).", "Our DFT code, r²SCAN single point with band energies (13 atoms, 144 k-points, bands at 4 k-points): 9 s on 4 vCPUs (Intel Xeon Platinum 8488C).", "Our DFT code, r²SCAN DFPT Γ-point phonons, permittivity and Born charges with their ground state (13 atoms, 80 k-points, further k-points of its own for the field's response): 13 s on 16 vCPUs (AMD EPYC).", "pydefect, finite-size charge corrections, 10 runs: 2 s each on 4 vCPUs, summing to 20 s.", "Its runs, timed or not, include those on the perfect crystal, and the semilocal search for the defect's structures."]}}